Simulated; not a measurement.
{"formula": "Mg2ZnO3", "space_group": "Cmc2_1", "property": "Seebeck coefficient against doping and temperature", "of": {"carriers": "holes"}, "method": {"name": "Boltzmann equation at a constant relaxation time, on r²SCAN's bands with spin–orbit coupling", "program": "The DFT code and BoltzTraP2 26.3.1", "known_error": "In our only tests with gaps over 1 eV in r²SCAN, on three oxides and TiCoSb, whose gaps reach 2.2 eV, it fell short of all 14 measured coefficients, typically by a third."}, "notes": ["BoltzTraP2 interpolated the bands from 116 k-points that symmetry leaves distinct, and misses further points near the edges by about 1 meV.", "Each mass is that of one parabolic band with as many holes and the same conductivity or Seebeck coefficient.", "The values without an axis are for grains of all orientations side by side.", "While one sign of carrier conducts, the coefficient depends on how the relaxation time changes with energy, and not on its length. The second set of values has scattering in proportion to the density of states, which in doped crystals missed measurements by more, nearly always falling short, and sometimes had the wrong sign.", "Doping only moves the Fermi level in the static crystal's bands, which is crude at 10²¹ per cm³. Phonon drag and polarons are left out, and whether the crystal can be so doped or so heated isn't calculated.", "The remaining notes are on the crystal's structure and ground state.", "The gap in r²SCAN is typically 20 to 30% too narrow, by our tests."], "caution": "Some of these results are doubtful; see the notes after them.", "values": {"net_doping_per_cm3": [1e+18, 1e+19, 1e+20, 1e+21], "seebeck_coefficient_microvolt_per_K": {"300 K": [687, 489, 300, 162], "600 K": [842, 643, 447, 261], "900 K": [893, 695, 497, 302]}, "seebeck_coefficient_with_scattering_by_density_of_states_microvolt_per_K": {"300 K": [580, 383, 192, 45], "600 K": [726, 527, 331, 155], "900 K": [809, 611, 414, 226]}, "seebeck_coefficient_by_axis_microvolt_per_K": {"a": {"300 K": [703, 506, 313, 150], "600 K": [836, 638, 441, 254], "900 K": [904, 706, 508, 314]}, "b": {"300 K": [720, 523, 329, 163], "600 K": [833, 635, 438, 246], "900 K": [886, 688, 490, 294]}, "c": {"300 K": [669, 472, 285, 165], "600 K": [846, 648, 452, 269], "900 K": [893, 695, 497, 301]}}, "conductivity_over_relaxation_time_1e18_per_ohm_m_s": {"300 K": [0.0073, 0.072, 0.69, 5.3], "600 K": [0.0045, 0.045, 0.44, 4.1], "900 K": [0.0036, 0.036, 0.36, 3.5]}, "conductivity_over_relaxation_time_by_axis_1e18_per_ohm_m_s": {"a": {"300 K": [0.0034, 0.034, 0.33, 2.8], "600 K": [0.0021, 0.021, 0.21, 1.9], "900 K": [0.0017, 0.017, 0.17, 1.6]}, "b": {"300 K": [0.0051, 0.051, 0.51, 4.6], "600 K": [0.0034, 0.034, 0.34, 3.2], "900 K": [0.0026, 0.026, 0.26, 2.5]}, "c": {"300 K": [0.013, 0.13, 1.2, 8.4], "600 K": [0.0079, 0.079, 0.78, 7.3], "900 K": [0.0064, 0.064, 0.64, 6.2]}}, "fermi_level_below_the_valence_band_top_eV": {"300 K": [-0.14, -0.08, -0.02, 0.06], "600 K": [-0.36, -0.25, -0.13, 0.0], "900 K": [-0.61, -0.44, -0.26, -0.07]}, "conductivity_mass_in_electron_masses": {"300 K": [3.9, 3.9, 4.1, 5.4], "600 K": [6.3, 6.3, 6.4, 6.8], "900 K": [7.9, 7.9, 7.9, 8.2]}, "seebeck_mass_in_electron_masses": {"300 K": [4.5, 4.5, 4.7, 6.8], "600 K": [7.4, 7.4, 7.5, 8.0], "900 K": [7.4, 7.4, 7.4, 7.4]}, "highest_power_factor_over_relaxation_time_1e10_W_per_m_K2_s": {"300 K": 14, "600 K": 28, "900 K": 31}, "doping_at_that_power_factor_per_cm3": {"300 K": 1e+21, "600 K": 1e+21, "900 K": 1e+21}, "seebeck_coefficient_at_that_power_factor_microvolt_per_K": {"300 K": 162, "600 K": 261, "900 K": 302}, "gap_of_these_bands_eV": 3.18}, "structure": {"cell": {"a": 9.781, "b": 5.645, "c": 5.131}, "sites": [["Mg", "8b", 0.1663, 0.168, 0], ["Zn", "4a", 0, 0.3324, 0.4979], ["O", "4a", 0, 0.3329, 0.8865], ["O", "8b", 0.1677, 0.1648, 0.3856]], "relaxed_in": "r²SCAN", "starting_structure": "a calculated one from the Alexandria database"}, "ground_state": {"method": "r²SCAN", "program": "dft", "energy_above_hull_meV_per_atom": 72, "magnetic_order": "none"}, "notes_on_the_results": {"notes": ["The bands have a gap of 3.18 eV, against a gap of 3.18 eV without spin–orbit coupling.", "Within 0.3 eV of their top, the valence bands have maxima at Γ (one valley), at Γ (one valley, 0.07 eV lower), at Γ (one valley, 0.12 eV lower), at a point near k = (0, 0.61, 0.03) (2 valleys, 0.27 eV lower) and further off at other points. Here k is in the reciprocal axes of the conventional cell. Valleys with a barrier of under 15 meV between them count as one.", "The highest power factor is sought among the dopings of 10¹⁷ to 10²¹ per cm³ that give the coefficient the carriers' own sign, and leave the Fermi level within 0.5 eV of the gap. At 300, 600 and 900 K it is still rising at one of those limits.", "The remaining notes are on the crystal's structure and ground state.", "Another structure of this formula, one from the Materials Project in space group P-3m1, lies 38 meV per atom below the crystal."]}, "run_times": {"this_property": ["r²SCAN+SOC single point with band energies, 3 runs (12 atoms, 72 k-points): from 12 s (bands at 51 k-points) to 14 s (bands at 58 k-points) on 16 vCPUs (AMD EPYC), summing to 38 s.", "BoltzTraP2, band interpolation and Boltzmann transport (12 atoms, 18 bands, 116 irreducible k-points): 11 s on 4 vCPUs (AMD EPYC).", "BoltzTraP2, band interpolation and search for valleys (12 atoms, 18 bands, 116 irreducible k-points): 4 s on 4 vCPUs (AMD EPYC).", "Together these used 11 vCPU-minutes."]}}